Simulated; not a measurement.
{"formula": "C16H10AuN6NaS6", "space_group": "P2_1/c", "property": "Mössbauer parameters", "of": {"nucleus": "197Au"}, "method": {"name": "r²SCAN+rVV10", "program": "dft", "known_error": "Those of linear gold(I) were 11 to 38% too small, and those of square-planar gold(III) up to 1.9 mm/s off, most of all where the measured one is near zero."}, "notes": ["Spin–orbit coupling is left out, which can move the gradients at and beside Au. In our tests it moved some heavy elements' by next to nothing, and Bi's in Bi₂Se₃ by over half.", "The line was fitted to shifts from −1.47 to +2.45 mm/s, so one outside that range may be further off.", "The remaining notes are on the crystal's structure and ground state.", "The gap in r²SCAN+rVV10 is typically 20 to 30% too narrow, by our tests."], "structure": {"cell": {"a": 12.93, "b": 10.152, "c": 8.296, "beta": 104.72}, "sites": [["Na", "2a", 0, 0, 0], ["Au", "2d", 0.5, 0, 0.5], ["C", "4e", 0.1082, 0.0677, 0.6538], ["C", "4e", 0.1102, 0.1904, 0.5681], ["C", "4e", 0.1915, 0.5235, 0.1658], ["C", "4e", 0.1949, 0.2212, 0.4979], ["C", "4e", 0.2758, 0.5552, 0.5819], ["C", "4e", 0.274, 0.0075, 0.5939], ["C", "4e", 0.2766, 0.1314, 0.5116], ["C", "4e", 0.3827, 0.5445, 0.5605], ["N", "4e", 0.022, 0.0558, 0.7165], ["N", "4e", 0.0253, 0.2327, 0.0673], ["N", "4e", 0.1891, 0.561, 0.5947], ["H", "4e", 0.1903, 0.6174, 0.2274], ["H", "4e", 0.197, 0.1849, 0.937], ["H", "4e", 0.3856, 0.5858, 0.4398], ["H", "4e", 0.406, 0.0593, 0.0663], ["H", "4e", 0.4387, 0.5984, 0.6593], ["S", "4e", 0.0482, 0.6885, 0.8345], ["S", "4e", 0.3736, 0.6106, 0.1031], ["S", "4e", 0.3827, 0.1751, 0.4272]], "relaxed_in": "r²SCAN+rVV10", "starting_structure": "a measured one from the Crystallography Open Database"}, "values": {"sites": {"Au": {"isomer_shift_mm_per_s": null, "quadrupole_splitting_mm_per_s": 2.33, "Vzz_1e21_V_per_m2": 20.6, "asymmetry": 0.64, "Vzz_axis": "at 89° to its shortest bond (to S)"}}}, "ground_state": {"method": "r²SCAN+rVV10", "program": "dft", "energy_above_hull_meV_per_atom": 224, "magnetic_order": "none"}, "notes_on_the_results": {"notes": ["The parameters are for atoms at rest. Velocities are for the γ ray of 77.3 keV. The splitting has the sign of eQVzz, for the ground level's tabulated quadrupole moment Q of +547 mb (Stone, IAEA, INDC(NDS)-0833, 2021).", "At Au the isomer shift comes out as +3.09 mm/s.", "By Löwdin's projections in the DFT code, Au's d orbitals hold 9.33 electrons, and dxy + dx²−y² − (dxz + dyz)/2 − dz² is −0.49, with z along the axis of Vzz. These counts move charge from anions to cations, so they compare only between sites with like neighbours, and to about 0.03 electron. A positive imbalance makes Vzz more positive, but uneven p orbitals, which aren't counted, often outweigh it.", "The isomer shift is against a source in Pt, from the density at the nucleus by a straight line that is fitted to the measured shifts of 12 sites. It misses those by nearly a fifth of their range, so the shift isn't given as a value."]}, "run_times": {"this_property": ["r²SCAN+rVV10 single point with electric field gradients (80 atoms, 40 k-points): 36 s on 4 vCPUs (AMD EPYC).", "r²SCAN+rVV10 single point (80 atoms, 40 k-points): 55 s on 16 vCPUs (AMD EPYC).", "Together these used 17 vCPU-minutes."]}}